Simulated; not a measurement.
{"formula": "LaYTe3", "space_group": "Cmcm", "property": "point defect", "of": {"defect": "interstitial La"}, "method": {"name": "DD-RSH-CAM supercell at one k-point, with the atoms held where r²SCAN+rVV10 left them after a search in PBEsol, and corrected for its size", "program": "VASP 6.6.1, with our DFT code for the band gap and the permittivities, and pydefect 0.10.1 for the correction"}, "notes": ["Charges from +3 to +1 were calculated, in a supercell of 50 atoms whose images lie 10.9 Å apart. There, at one mean-value k-point, away from Γ, VASP relaxed six defect structures with PBEsol, and then, with r²SCAN+rVV10, the best at each charge that the defect held. A relaxation stops, often at its first step in the second functional, once it is predicted to gain under 4 meV more in the first or 8 meV in the second, and that gain is counted. One that runs out of steps may have up to 50 meV left. The size correction (after Kumagai and Oba) uses a static permittivity of 17 to 20 by axis.", "VASP then ran DD-RSH-CAM on two of the defect's structures and on the perfect cell, with the atoms held. Those are the states that were stable in r²SCAN or might become so, with any other spin that lay lowest in PBEsol but that neither of the two could hold, and the hybrid hasn't tested any other charge. The valence-band top is the perfect cell's highest level, moved by r²SCAN's step from its k-point to the true top, and the gap of 0.6 eV is DD-RSH-CAM's by our DFT code. These values leave out spin–orbit coupling, which narrows the ground state's gap by 0.17 eV. DD-RSH-CAM's share of exact exchange falls from 100% at short range to 11% at long range, which is the inverse of the crystal's electronic permittivity, and is half way between at 0.4 Å.", "Only its likeliest places were calculated, so a lower one may have been missed. Only the nearest neighbours are listed, so longer bonds may be left out.", "A shallow level's depth isn't the hybrid's own, since the model takes its mass and permittivity from the study in r²SCAN.", "The remaining notes are on the crystal's structure and ground state.", "With spin–orbit coupling a gap in r²SCAN+rVV10 is usually too narrow, so it needn't be nearer the real one than the gap without."], "caution": "Some of these results are doubtful; see the notes after them.", "values": {"host_band_gap_eV": 0.61, "stable_charges": [3, 2, 1, 0], "further_charges_may_be_stable": true, "transition_levels": [{"charges": "+3/+2", "above_valence_band_eV": 0.41, "below_conduction_band_eV": 0.2, "kind": "shallow donor"}, {"charges": "+2/+1", "above_valence_band_eV": 0.52, "below_conduction_band_eV": 0.09, "kind": "shallow donor"}, {"charges": "+1/0", "above_valence_band_eV": 0.59, "below_conduction_band_eV": 0.02, "kind": "shallow donor"}]}, "structure": {"cell": {"a": 4.362, "b": 14.216, "c": 10.85}, "sites": [["La", "4c", 0, 0.25, 0.25], ["Y", "4a", 0, 0, 0], ["Te", "4c", 0, 0.9134, 0.25], ["Te", "8f", 0, 0.3549, 0.562]], "relaxed_in": "r²SCAN+rVV10", "starting_structure": "a calculated one from the Alexandria database"}, "ground_state": {"method": "r²SCAN+rVV10", "program": "our DFT code", "energy_above_hull_meV_per_atom": 5, "magnetic_order": "none"}, "notes_on_the_results": {"notes": ["As the Fermi level rises through the gap, the defect's charge goes from +3 to +2, then +1, then 0. (+3/+2) is shallow: no deeper state of its electron was found, and a hydrogen-like model with a calculated band mass of 0.58 free-electron masses binds it by roughly 0.2 eV. (+2/+1) is shallow: no deeper state of its electron was found, and a hydrogen-like model with a calculated band mass of 0.58 free-electron masses binds it by roughly 0.088 eV. (+1/0) is shallow: no supercell had that charge, and a hydrogen-like model with a calculated band mass of 0.58 free-electron masses binds it by roughly 0.022 eV. No negative state was found to be stable in the gap.", "Counting from the valence-band top, the study from r²SCAN+rVV10's energies, in HSE06's gap of 0.6 eV, has (+3/+2) shallow, about 0.2 eV from the conduction-band bottom by a hydrogen-like model; (+2/+1) shallow, about 0.088 eV from the conduction-band bottom by a hydrogen-like model; (+1/0) shallow, about 0.022 eV from the conduction-band bottom by a hydrogen-like model.", "At a charge of +3, it has 4 Te at 2.94 to 3.02 Å.", "In DD-RSH-CAM some of the charge is in a band at a charge of +2, so that state is left out.", "Where La has a partly filled d or f shell, its levels are less sure, since its structures and spins come from semilocal functionals, and a hybrid too can misplace such a shell. Much of the conduction-band bottom lies on La, whose 4f levels r²SCAN+rVV10 misplaces, so the defect's levels are less sure than usual. No run was made at a charge of 0, so a deeper state there isn't ruled out. No run was made at a negative charge, since the search stops where PBEsol shows no level of the defect's own for more electrons, so such a state isn't ruled out.", "These further numbers aren't settled. A state at a charge of +2 isn't counted, since some of the charge is in a band. If it is counted, then by DD-RSH-CAM's own states, at +3 and +2, (+3/+2) lies 0.25 eV below the conduction-band bottom. The energy of so spread an electron depends on the cell. At its one k-point, the perfect crystal's lowest empty level lies 0.36 eV above the conduction-band bottom, and the electron gains up to 0.16 eV by exchange with itself.", "The remaining notes are on the crystal's structure and ground state.", "In r²SCAN+rVV10, a gap as narrow as this crystal's is often half the real one, or less."], "on_the_method": {"known_error": "This sort of defect wasn't checked systematically, but donors' levels deeper than 0.1 eV were 0.4 eV from measured ones on average, and anion vacancies' 0.2 eV."}}, "run_times": {"this_property": ["Our DFT code, r²SCAN DFPT permittivity and Born charges with their ground state (10 atoms, 108 k-points, further k-points of its own for the field's response): 87 s on 16 vCPUs (AMD EPYC).", "Our DFT code, RPA@r²SCAN dielectric matrix at one q-point with its ground state (10 atoms, 3 k-points, 1,403 empty bands, 150 eV screening cutoff): 32 s on 16 vCPUs (AMD EPYC).", "Our DFT code, DD-RSH-CAM single point (10 atoms, 48 k-points): 3.4 min on 16 vCPUs (AMD EPYC).", "Our DFT code, DD-RSH-CAM's screened stand-in single point with band energies (10 atoms, 48 k-points, bands at 1 k-point): 2.6 min on 16 vCPUs (AMD EPYC).", "Our DFT code, r²SCAN single point, 2 runs (10 atoms): 12 s (48 k-points) and 18 s (108 k-points) on 4 vCPUs (AMD EPYC).", "Our DFT code, r²SCAN single point with band energies (10 atoms, 80 k-points, bands at 102 k-points): 14 s on 16 vCPUs (AMD EPYC).", "Our DFT code, r²SCAN single point with band energies (10 atoms, 80 k-points, bands at 19 k-points): 16 s on 4 vCPUs (AMD EPYC).", "Our DFT code, HSE06 single point with band energies (10 atoms, 48 k-points, bands at 1 k-point): 4.0 min on 16 vCPUs (AMD EPYC).", "Our DFT code, r²SCAN single point with band energies (10 atoms, 81 k-points, bands at 4 k-points): 12 s on 4 vCPUs (AMD EPYC).", "Our DFT code, r²SCAN DFPT Γ-point phonons, permittivity and Born charges with their ground state (10 atoms, 108 k-points, further k-points of its own for the field's response): 1.9 min on 16 vCPUs (AMD EPYC).", "pydefect, finite-size charge corrections, 9 runs: 2 to 3 s each on 4 vCPUs (AMD EPYC), summing to 22 s.", "Its runs, timed or not, include those on the perfect crystal, and the semilocal search for the defect's structures."]}}